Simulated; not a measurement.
{"formula": "Mg(ClO4)2·2H2O", "space_group": "C2/m", "property": "spin–orbit splittings at the band edges", "method": {"name": "r²SCAN with spin–orbit coupling", "program": "dft", "known_error": "In our tests on 11 semiconductors with no atom heavier than tellurium, r²SCAN's split-off energies were typically 5% under the measured ones (in Carrier and Wei, arXiv:cond-mat/0403409), while its gaps are usually too narrow, and its spin splittings have had only one test against measurement (Sakano et al., arXiv:1205.3005)."}, "notes": ["The bands, and so the gap, were made self-consistent with spin–orbit coupling, with no atom moved.", "The crystal has an inversion, which with time reversal keeps every level twofold, so no band's spins are split.", "Coordinates of k are in the reciprocal axes of the conventional cell.", "The remaining notes are on the crystal's structure and ground state.", "The gap in r²SCAN+rVV10 is typically 20 to 30% too narrow, by our tests."], "structure": {"cell": {"a": 13.952, "b": 5.232, "c": 5.235, "beta": 108.26}, "sites": [["Mg", "2a", 0, 0, 0], ["H", "8j", 0.1539, 0.1484, 0.8249], ["Cl", "4i", 0.3754, 0, 0.6743], ["O", "4i", 0.1207, 0, 0.8675], ["O", "4i", 0.3243, 0, 0.8736], ["O", "4i", 0.3062, 0, 0.4061], ["O", "8j", 0.0598, 0.2756, 0.2922]], "relaxed_in": "r²SCAN+rVV10", "starting_structure": "a measured one from the Crystallography Open Database"}, "values": {"r²SCAN_gap_without_the_coupling_eV": 6.52, "r²SCAN_gap_with_the_coupling_eV": 6.52, "valence_top_at": "near k = (0.33, 0, 0.42)", "conduction_bottom_at": "Γ", "valence_spin_splitting_meV": 0, "valence_spin_splitting_coefficient_α_eV_Å": 0, "conduction_spin_splitting_meV": 0, "conduction_spin_splitting_coefficient_α_eV_Å": 0}, "ground_state": {"method": "r²SCAN+rVV10", "program": "dft", "energy_above_hull_meV_per_atom": 48, "magnetic_order": "none"}, "notes_on_the_results": {"notes": ["Without the coupling, neither edge is a threefold level that lies clear of the other bands, so no split-off energy is given.", "The remaining notes are on the crystal's structure and ground state.", "Its volume ends 6% smaller than in the measured structure from which it began. The calculation leaves out thermal and zero-point expansion."]}, "run_times": {"this_property": ["r²SCAN single point (17 atoms, 60 k-points): 12 s on 4 vCPUs (AMD EPYC).", "r²SCAN single point (17 atoms, 200 k-points): 6 s on 16 vCPUs (AMD EPYC).", "r²SCAN single point with band energies (17 atoms, 60 k-points, bands at 115 k-points): 10 s on 16 vCPUs (AMD EPYC).", "r²SCAN single point with band energies (17 atoms, 60 k-points, bands at 21 k-points): 10 s on 4 vCPUs (AMD EPYC).", "r²SCAN+SOC single point with band energies (17 atoms, 60 k-points, with a search for the band edges over many further k-points): 9 s on 16 vCPUs (AMD EPYC).", "Together these used 8.1 vCPU-minutes."]}}